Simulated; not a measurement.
{"formula": "ZrZn2", "space_group": "Fd-3m", "property": "sound speeds, the Debye temperature, and rough estimates of the thermal conductivity", "method": {"name": "Christoffel's equation for sound, starting from the crystal as relaxed in SCAN", "program": "VASP 6.6.1", "run_in": "SCAN", "by_quantity": ["Debye temperature, longitudinal speed of sound, transverse speed of sound: SCAN, from the elastic constants"], "in_general": "The elastic constants, from strained cells in the ground state's own method, give the speeds and the Debye temperature. Cahill's model gives the conductivity of a glass, and Slack's formula a rough one for the crystal, with no scattering calculated and the anharmonicity guessed from Poisson's ratio. In our test on 51 measured crystals, with r²SCAN's elastic constants, Slack's was typically off by a factor of 2.6, either way. The ground state's own program gives the stresses. Our own scripts fit the elastic constants to them, and apply the published formulas."}, "structure": {"origin_choice": 2, "cell": {"a": 7.309}, "sites": [["Zr", "8a", 0.125, 0.125, 0.125], ["Zn", "16d", 0.5, 0.5, 0.5]], "relaxed_in": "SCAN", "starting_structure": "a measured one from the Crystallography Open Database"}, "values": {"longitudinal_sound_speed_of_a_polycrystal_in_km/s": 5.42, "shear_sound_speed_of_a_polycrystal_in_km/s": 3.18, "Debye_mean_of_the_sound_speeds_in_km/s": 3.52, "highest_sound_speed_in_any_direction_in_km/s": 5.46, "lowest_sound_speed_in_any_direction_in_km/s": 3.1, "acoustic_impedance_of_a_polycrystal_in_MRayl": 40.9, "Debye_temperature_from_the_elastic_constants_in_K": 414, "least_lattice_thermal_conductivity_at_300_K_by_Cahill's_model_in_W/(m_K)": 0.91, "lattice_thermal_conductivity_at_300_K_by_Slack's_formula_in_W/(m_K)": null}, "notes_on_the_results": {"notes": ["Sound, from the elastic constants by VASP's SCAN: in a polycrystal 5.42 km/s lengthwise and 3.18 in shear, from a bulk modulus of 120 GPa, a shear modulus of 76.3 GPa and a density of 7.55 g/cm³. Its acoustic impedance is 40.9 MRayl.", "The three waves' speeds in km/s are 5.36, 3.23 and 3.23 along a. Over all directions they range from 3.10 to 5.46.", "Debye temperature: 414 K, from a mean speed of 3.52 km/s, which is over the single crystal's directions and weights the slowest waves most.", "Cahill's model gives 0.91 W/(m K) at 300 K for the conductivity that its lattice would have as a glass, which is roughly the least that it could have.", "In SCAN it is a metal, whose electrons carry and scatter heat, so Slack's estimate is left out."]}, "run_times": {"this_calculation": ["The learned potential PET-OMat, finite-difference Hessian to precondition DFT's relaxation, 3 runs (6 atoms): 1 to 9 s each on 4 vCPUs (AMD EPYC), summing to 19 s.", "VASP, SCAN relaxation in a fixed cell for the elastic constants, 2 runs (6 atoms, 13×13×13 k-mesh, spin-polarised, 3 steps): 25 to 78 min each on 32 vCPUs.", "VASP, SCAN relaxation in a fixed cell for the elastic constants (6 atoms, 13×13×13 k-mesh, spin-polarised, 1 step): 5.2 min on 16 vCPUs (AMD EPYC).", "Together these used 57 vCPU-hours."]}}